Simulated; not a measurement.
{"reaction": "BMe2Ph → BMe2 + Ph", "what": "Loss of Ph from dimethyl(phenyl)borane as a radical, in the gas", "ligands": {"Me": "methyl", "Ph": "phenyl"}, "about": "Each species is calculated as one uncharged molecule in vacuum, in its lowest form found, whatever its form in a real solid, liquid or vapour. Molecules are chosen to fill series, and some have never been made.", "series": ["Loss of Ph from MMe2Ph as a radical, in the gas", "Loss of X from BMe2X as a radical, in the gas", "Loss of Ph from BPhZ2 as a radical, in the gas"], "method": {"program": "The DFT code, in Gaussian basis sets, with all electrons and scalar relativity (X2C).", "structures": "Shapes, conformers and spins were searched with the learned potential OrbMol-v2. The lowest few of each spin were then relaxed in PBE0-D3(BJ), which also gave the harmonic vibrations. That used x2c-TZVPPall on C and H, and the energies' basis on other atoms.", "energies": "Single points on those structures, each with a search for lower electronic states, in x2c-TZVPPall (quadruple zeta from K on) with added diffuse functions, and with no counterpoise correction. Open shells are unrestricted, and so is a singlet where that lowers it. Each species has the spin that is lowest in ωB97M-V, which is the main method. ωB97M(2) is a double hybrid.", "CCSD(T)": "On restricted Hartree–Fock orbitals, in x2c-TZVPPall, plus MP2's change on going to x2c-QZVPPall with added diffuse functions. Hf to Hg instead have cc-pwCVTZ-PP and cc-pwCVQZ-PP, with core potentials. The valence is correlated, with any shells just under it, and the rest is frozen. It isn't extrapolated to a complete basis.", "thermal_terms": "An ideal gas at 1 bar, of rigid rotors with PBE0-D3(BJ)'s unscaled harmonic vibrations. The entropy of modes under about 100 cm⁻¹ is damped by Grimme's formula. Only one conformer counts, so entropies and free energies of floppy molecules are rough. All the methods share these terms, and the spin–orbit shift.", "charges_and_bond_orders": "Intrinsic charges and spin populations come from the DFT code's own form of intrinsic atomic orbitals, and bond orders are Wiberg–Mayer indices in similar orbitals.", "spin_orbit_coupling": "Only degenerate radicals' first-order lowering is counted, from their PBE0 orbitals, or for a free atom from the DFT code's built-in PBE atom."}, "check_against_measurements": "This reaction counts as unchecked, as the check had too few cases like it. On 36 measured main-group bond enthalpies (nearly all to H, halogens or alkyls, and none of them to Ga or In), ωB97M-V is off by a mean of 10 kJ/mol (3.1%), and passes the marks that were set beforehand.", "check_of_the_search": "Of 139 random reactions that were searched again, with 2.5 times the effort and other random starts, 0 of 263 species and 2 of 32 saddles came out over 4 kJ/mol lower. The largest fall in a barrier was 41 kJ/mol (13%). The reaction enthalpies moved by a mean of 0.1 kJ/mol (0.04%). That leaves out 1 whose repeat hadn't ended.", "products_less_reactants": {"enthalpy_at_298_K_kJ_per_mol": {"ωB97M-V": 492.8, "PBE0-D3(BJ)": 471.3, "r²SCAN-D4": 448.6, "ωB97M(2)": 494.1, "CCSD(T)": 486.0}, "agreement": "The 5 values agree on its sign. They span 45 kJ/mol, or 9% of ωB97M-V's.", "its_parts_kJ_per_mol": {"ωB97M-V electronic energy": 508.5, "spin–orbit shift": 0.0, "PBE0-D3(BJ) zero-point energy": -18.2, "heating to 298 K": 2.5}, "PBE0-D3(BJ)_entropy_at_298_K_J_per_mol_K": 187, "ωB97M-V_Gibbs_energy_at_1_bar_kJ_per_mol": {"298 K": 437, "500 K": 398, "700 K": 358}, "D3(BJ)_dispersion's_part_of_PBE0's_value_kJ_per_mol": 12.5}, "the_broken_bond_in_PBE0-D3(BJ)": {"ligand": "Ph", "distances_Å": {"B–C": 1.563}, "bond_order": 1.02, "relaxed_force_constant_N_per_m": 382, "ligand's_intrinsic_charge_e": -0.09, "ligand's_Bader_charge_e": -0.67, "electronic_energy_to_part_the_unrelaxed_fragments_kJ_per_mol": 512, "their_relaxation_afterwards_kJ_per_mol": {"the rest": -8, "the ligand": -17}}, "ceilings_on_the_rate": {"method": "A rough ceiling, as no path was searched: the equilibrium constant, times the rate at which the two products would rejoin if every collision of hard spheres 5 Å across did so, and at most kT/h. A barrier to rejoining, a change of spin or the need to line up makes the real rate lower, perhaps by powers of ten. It's the forward rate alone, in the high-pressure limit, so a small molecule at a reactor's pressure can be far slower, and a surface far faster. The rates aren't checked against measurements, and an error of 10 kJ/mol changes one 8-fold at 300 °C. The methods share their entropies, whose error can be tenfold too, and isn't in the spread.", "200 °C": {"log10_of_the_rate_per_s": {"ωB97M-V": -34.6, "PBE0-D3(BJ)": -32.2, "r²SCAN-D4": -29.7, "ωB97M(2)": -34.7, "CCSD(T)": -33.9}, "spread_across_methods_in_powers_of_ten": 5.0, "in_ωB97M-V": {"set_by": "the products' parting", "ΔH_kJ_per_mol": 492, "log10_of_the_prefactor_of_exp(−ΔH/RT)_per_s": 19.7}}, "300 °C": {"log10_of_the_rate_per_s": {"ωB97M-V": -25.1, "PBE0-D3(BJ)": -23.1, "r²SCAN-D4": -21.1, "ωB97M(2)": -25.2, "CCSD(T)": -24.5}, "spread_across_methods_in_powers_of_ten": 4.1, "in_ωB97M-V": {"set_by": "the products' parting", "ΔH_kJ_per_mol": 491, "log10_of_the_prefactor_of_exp(−ΔH/RT)_per_s": 19.7}}, "400 °C": {"log10_of_the_rate_per_s": {"ωB97M-V": -18.4, "PBE0-D3(BJ)": -16.7, "r²SCAN-D4": -15.0, "ωB97M(2)": -18.5, "CCSD(T)": -17.9}, "spread_across_methods_in_powers_of_ten": 3.5, "in_ωB97M-V": {"set_by": "the products' parting", "ΔH_kJ_per_mol": 490, "log10_of_the_prefactor_of_exp(−ΔH/RT)_per_s": 19.6}}}, "species": [{"species": "BMe2Ph", "name": "dimethyl(phenyl)borane", "formula": "C8H11B", "spin": "singlet", "starts_relaxed": {"by the learned potential": 24, "by DFT, until clearly higher": 1}, "in_PBE0-D3(BJ)": {"bonds_to_the_centre": [{"ligand": "Me", "count": 2, "distances_Å": {"B–C": 1.57}, "bond_order": 1.03, "relaxed_force_constant_N_per_m": 358, "ligand's_intrinsic_charge_e": -0.13}, {"ligand": "Ph", "count": 1, "distances_Å": {"B–C": 1.563}, "bond_order": 1.02, "relaxed_force_constant_N_per_m": 382, "ligand's_intrinsic_charge_e": -0.09}], "angles_degrees": {"C–B–C": [118, 121]}, "centre's_charge_e": {"intrinsic": 0.35, "Bader": 2.01}, "dipole_moment_D": 0.45, "highest_filled_level_eV": -7.34, "orbital_gap_eV": 5.94, "zero_point_energy_kJ_per_mol": 442.0, "entropy_at_298_K_J_per_mol_K": 392, "strongest_harmonic_infrared_bands_[cm⁻¹,km/mol]": [[715, 43], [1271, 175], [1321, 197], [1344, 55], [3131, 45]], "atoms_Å": "B 0.000 0.000 0.000; C 0.854 -1.261 -0.380; H 1.854 -1.059 -0.766; H 0.310 -1.789 -1.177; H 0.931 -1.974 0.444; C -1.121 -0.175 1.084; H -0.646 -0.030 2.065; H -1.949 0.532 1.031; H -1.526 -1.190 1.102; C 1.169 1.523 -1.733; C 1.397 2.745 -2.343; C 0.724 3.874 -1.898; C -0.178 3.772 -0.849; C -0.409 2.541 -0.257; C 0.259 1.384 -0.678; H 1.707 0.652 -2.088; H 2.101 2.822 -3.163; H 0.904 4.834 -2.368; H -0.703 4.652 -0.498; H -1.122 2.476 0.556"}}, {"species": "BMe2", "name": "dimethylboron", "formula": "C2H6B", "spin": "doublet", "⟨S²⟩_in_ωB97M-V": 0.751, "starts_relaxed": {"by the learned potential": 16, "by DFT, until clearly higher": 1}, "in_PBE0-D3(BJ)": {"bonds_to_the_centre": [{"ligand": "Me", "count": 2, "distances_Å": {"B–C": 1.544}, "bond_order": 1.09, "relaxed_force_constant_N_per_m": 382, "ligand's_intrinsic_charge_e": -0.12}], "angles_degrees": {"C–B–C": [129]}, "centre's_charge_e": {"intrinsic": 0.25, "Bader": 1.37}, "centre's_intrinsic_spin_population": 0.91, "dipole_moment_D": 1.06, "highest_filled_level_eV": -4.94, "orbital_gap_eV": 4.09, "zero_point_energy_kJ_per_mol": 193.3, "entropy_at_298_K_J_per_mol_K": 291, "strongest_harmonic_infrared_bands_[cm⁻¹,km/mol]": [[1009, 20], [1174, 29], [1328, 125], [1450, 16], [3056, 39]], "atoms_Å": "B 0.000 0.000 0.000; C -0.591 -1.391 -0.316; H -1.678 -1.278 -0.183; H -0.285 -2.186 0.365; H -0.435 -1.714 -1.353; C 0.295 1.178 -0.953; H -0.325 1.179 -1.859; H 1.333 1.023 -1.287; H 0.269 2.165 -0.491"}}, {"species": "Ph", "name": "phenyl radical", "formula": "C6H5", "smiles": "[c]1ccccc1", "spin": "doublet", "⟨S²⟩_in_ωB97M-V": 0.759}], "run_times": ["search over shapes, conformers and spins, with the learned potential OrbMol-v2, 3 runs (9 to 20 atoms): 17 to 45 s each on 4 vCPUs (AMD EPYC).", "PBE0-D3(BJ) relaxations and vibrations, in the DFT code (20 atoms): 86 s on 8 vCPUs (AMD EPYC).", "single points in four functionals, with PBE0's charges and bond orders, in the DFT code (20 atoms): 128 s on 8 vCPUs (AMD EPYC).", "PBE0-D3(BJ) relaxations and vibrations, in the DFT code, 2 runs (9 to 11 atoms): 28 to 55 s each on 4 vCPUs (AMD EPYC).", "single points in four functionals, with PBE0's charges and bond orders, in the DFT code, 2 runs (9 to 11 atoms): 41 to 56 s each on 4 vCPUs (AMD EPYC).", "CCSD(T) in a triple-zeta basis, and MP2 in a quadruple-zeta one, in the DFT code, 2 runs (11 to 20 atoms): 76 to 408 s each on 16 vCPUs (AMD EPYC).", "CCSD(T) in a triple-zeta basis, and MP2 in a quadruple-zeta one, in the DFT code (9 atoms): 32 s on 8 vCPUs (AMD EPYC).", "PBE0-D3(BJ) single points of the two unrelaxed fragments, in the DFT code (9 atoms): 9 s on 4 vCPUs (AMD EPYC)."]}